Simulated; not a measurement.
{"formula": "CrCo2", "space_group": "Cmcm", "property": "magnetocrystalline anisotropy and orbital moments", "method": {"name": "r²SCAN with spin–orbit coupling, in the projected form, by second variation, summed by tetrahedra", "program": "dft", "known_error": "On 20 ferromagnetic metals in our tests, given their measured structures and orders, it had the measured easy direction for 16 and the anisotropy constant within a factor of two for 10, but another order can reverse its sign. r²SCAN has no unique form for spins that can tilt. On 60 random magnets with small cells, in the DFT code but with smearing, older PAW data and coarser k-meshes, the spin–orbit part in its multicollinear form, which we trust less, differed from the projected form's by a median of 21%, and had the other sign for 6. In the projected form, second variation came within 10% of self-consistent runs for 56 of the 58 of those that had both."}, "notes": ["The anisotropy field is 2K/M, the magnetic hardness is √(K/μ₀M²), and the bound on the energy product is for a coercivity as large as that field.", "The anisotropy is for 0 K, and includes the dipolar energy. We haven't tested the orbital moments against measurements.", "The remaining notes are on the crystal's structure and ground state.", "r²SCAN puts the magnetic metals Cr, Fe and Co too low in energy beside many of their compounds, so one that has been made can seem unstable, most of all where that element is among its competing phases.", "A non-collinear magnetic order, of which none was calculated, may be lower.", "r²SCAN can give a metal moments that are too large, or that the real one lacks, and can choose the wrong order.", "r²SCAN's large moments on Cr made several metals' volumes over 5% too large in our tests."], "caution": "The crystal's structure or ground state is in some doubt; see the notes after the results.", "values": {"anisotropy_constant_MJ_per_m3": 0.63, "anisotropy_energy_meV_per_magnetic_atom": 0.045, "easy_axis": "c", "hard_axis": "a", "direction_is_clear_of_the_k_point_error": true, "anisotropy_field_T": 1.5, "magnetic_hardness_parameter": 0.83, "bound_on_the_energy_product_kJ_per_m3": 229, "spin_magnetisation_T": 1.07, "orbital_moments_μB": {"spins along c": {"Cr": -0.005, "Co1": 0.077, "Co2": 0.074}, "spins along b": {"Cr": -0.008, "Co1": 0.068, "Co2": 0.075}}}, "structure": {"cell": {"a": 3.649, "b": 10.923, "c": 3.476}, "sites": [["Cr", "4c", 0, 0.0842, 0.25], ["Co", "4c", 0, 0.4121, 0.25], ["Co", "4c", 0, 0.7502, 0.25]], "relaxed_in": "r²SCAN", "starting_structure": "a calculated one from the Alexandria database"}, "ground_state": {"method": "r²SCAN", "program": "dft", "energy_above_hull_meV_per_atom": 212, "magnetic_order": "ferrimagnetic"}, "notes_on_the_results": {"notes": ["In the calculated order, spins are parallel out to 2.48 Å, and opposed in half of the Co2–Cr pairs at 2.51 Å and in half of the Co1–Cr pairs at 2.52 Å. An element's sites are numbered as they come in the structure. The real crystal's pattern can be another.", "Spin–orbit coupling is added to the collinear state by second variation. In r²SCAN the spin moments within atomic spheres are Cr 2.45 and −2.58; Co1 1.80 and 1.69; Co2 1.74 μB. The magnetic atoms are taken to be those of Cr, Co1 and Co2.", "The easiest direction is c. Spins along b cost 0.045 meV per magnetic atom more, and along a, the hardest, 0.069. The barrier between the first two is K = 0.63 MJ/m³, to within about 0.06 from the k-points and how they are summed.", "In meV per magnetic atom, the energy along b less that along c is made of +0.0353 from spin–orbit coupling in second variation with smearing, −0.0031 from removing the smearing and +0.0133 from the dipolar fields between the atoms (without a sample's shape). Half the change in each element's spin–orbit energy is Cr +0.0085, Co +0.0268. That splits what two elements cause together equally between them, and would add up to the first part if second order were exact.", "Orbital moments are means over a site's atoms, projected on orthogonalised (Löwdin) atomic orbitals, in second variation, and positive where parallel to the atom's spin.", "The dipolar part is summed over the spin density of the run without spin–orbit coupling. It leaves out each atom's field on itself, taking an atom to be all the points that lie nearest to it. With touching spheres as the atoms, it would be +0.0129 meV per magnetic atom, in place of +0.0133.", "In its projected form, r²SCAN sees the spin density only along the direction that is being tested, so a tilt of the spins away from that direction has no exchange field.", "The finest k-mesh has 5,280 points. The directions' energies are summed on it by tetrahedra, which have no smearing but converge more slowly with the k-mesh. The density, the spin and orbital moments and the elements' shares have a Gaussian smearing of 0.1 eV. The PAW data and the cutoff, of 561 eV, are the defaults of the DFT code.", "The remaining notes are on the crystal's structure and ground state.", "In its magnetic order, a distortion shifts atoms by up to 0.04 Å, which is averaged out in the structure that is given."]}, "run_times": {"this_property": ["r²SCAN single point (6 atoms, 660 k-points, spin-polarised): 88 s on 4 vCPUs (Intel Xeon).", "NumPy and SciPy, dipolar sum over the spin density: 4 s on 4 vCPUs (Intel Xeon).", "r²SCAN single point with force-theorem magnetic anisotropy, continued from the converged state (6 atoms, 660 k-points, 5,280-point k-mesh for the non-self-consistent bands, spin-polarised): 9.5 min on 4 vCPUs (Intel Xeon).", "Together these used 44 vCPU-minutes."]}}